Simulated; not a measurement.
{"material": "amorphous Ta₂O₅", "defect": "interstitial Na", "method": "These results are calculated by density functional theory, in the hybrid HSE06 unless a key names another functional. The film is modelled by 6 periodic cells, with no surface, which were chosen from 8 for a low energy and a wide gap. First the learned potential PET-MAD-S 1.6 quenched them from the melt at about 70 K/ps, with springs to keep hot anions from pairing. r²SCAN then aged each by keeping whichever of over 100 local disturbances lowered it, and r²SCAN+rVV10 relaxed it to zero stress. Plain r²SCAN then relaxed its atoms once more. Each site is a random hollow of a cell. The film only relaxes about the defect, and isn't melted or annealed with it, so an impurity that was there during growth may be bonded otherwise. The search can move the defect by a bond or more, and to another place at each charge. Our plane-wave PAW DFT code relaxed each charge at fixed volume and spin, first in r²SCAN (500 eV) from distorted starts and from the neighbouring charges' structures, and then in HSE06 (450 eV) from the best of those, at Γ. Spin–orbit coupling and zero-point motion are left out. Charged cells have Kumagai and Oba's correction, and vertical levels that of Gake et al., both in our own code, with the film's dielectric constants from perturbation theory in r²SCAN, at Γ in one to three of its cells.", "known_error": "In our tests, mostly on vacancies, H and main-group guests in oxides and nitrides, a site's thermodynamic level in HSE06 moved by 0.05 eV in VASP at the same structures (root mean square), by 0.2 in a cell four times as large, and by 0.2 with 60% more starts, which moved a mean of six sites by 0.1. Most hardly moved, and a few by 1 eV or more. Those starts moved HSE06's vertical levels by 0.4 eV, and formation energies in both HSE06 and r²SCAN by 0.2, apart from two sites in Si₃N₄. Where we compared them, HSE06's gaps of such cells lay from about 1.5 eV under measured ones (SiO₂ and AlN) to about 1 over (Nb₂O₅), so whether a level near an edge is in a real film's gap isn't settled.", "check_against_measurements": "In HSE06, eleven vertical levels in amorphous oxides were 0.9 eV from measured absorption, photoemission and detrapping energies (root mean square), which misses our bar of 0.6, though an absorption also has the attraction that these leave out. The error in a change was 1.2 eV, against 2.1 for predicting none. HSE06's thermodynamic levels in two silicate glasses failed against redox potentials in melts: under 80% of pairs were in order, and changes were worse than predicting none. A melt compensates each charge and these cells don't, and the errors follow the defect's charge, by about 1 eV for each unit.", "definitions": "A level is the Fermi level at which two relaxed charges are equal in energy, whatever barrier lies between them. A vertical level keeps the atoms of its first charge, and has no attraction between electron and hole. Each method's edges are its own highest filled and lowest empty levels of the same cell with nothing added. They can be tail states, and they and the film's own traps can lie on the miscoordinated atoms that a fast quench leaves. U is the level at which a charge gains an electron less that at which it loses one. It is given only at sites where every carrier is on or beside the defect, and the spin on the Na changes in both steps with no bond between anions made or broken, so its mean needn't be the difference of the mean levels. A carrier counts as spread if under about half of it lies in a sphere of 15 atoms' volume. So small a cell can't hold a shallow, hydrogen-like state. A state with no unpaired electron is spin-restricted. Each method has its own state of each charge, which is the lowest that it found, except that one with a spread carrier has to be 0.7 eV lower to count, and one with a carrier trapped elsewhere 0.5 eV. Charges that weren't tried can be lower, as the film itself can trap further carriers. A bond is any contact within 0.45 Å of the covalent radii's sum that no third atom bridges at over 80°. Formation energies have the Fermi level at the method's own valence edge, and exchange atoms with bcc Na. They leave out what the glass itself gained, where undoing the defect shows a gain. If the Na held all the change, its formal valence would be the charge. An atom's spin or share is that in its Voronoi cell.", "charges_tried": ["+1", "0"], "site": "1 of 6", "place_angstrom": [8.66, -0.03, 2.52], "the_host_cells_atoms_by_number_of_bonds_in_r2scan": {"O": {"2": 53, "3": 22}, "Ta": {"5": 9, "6": 20, "7": 1}}, "structure_before_relaxing_made_from_the_r2scan_host": {"lattice_angstrom": [[11.413, -0.349, -0.217], [-0.349, 11.32, 0.13], [-0.217, 0.13, 11.125]], "positions_angstrom": {"O1": [8.39, 8.03, 9.64], "O2": [5.21, 3.06, 1.51], "O3": [7.69, 10.3, 8.72], "O4": [4.25, 1.83, 8.13], "O5": [6.27, 1.08, 4.28], "O6": [5.85, 6.81, 9.1], "O7": [4.13, 5.44, 6.31], "O8": [10.69, 1.02, 4.06], "O9": [8.63, 0.53, 6.04], "O10": [5.92, 9.08, 10.5], "O11": [3.2, 9.25, 10.87], "O12": [-0.06, 3.34, 7.17], "O13": [9.57, 10.36, 0.02], "O14": [6.86, 10.73, 1.04], "O15": [0.57, 10.47, 2.25], "O16": [1.5, 1.7, 1.94], "O17": [8.65, 8.27, 1.44], "O18": [6.28, 3.87, 9.94], "O19": [6.14, 5.51, 0.68], "O20": [3.11, 7.39, 8.04], "O21": [9.28, 5.94, 2.8], "O22": [1.87, -0.03, 10.65], "O23": [9.98, 3.54, 9.46], "O24": [7.25, 4.32, 3.04], "O25": [9.88, 3.52, 2.8], "O26": [8.43, 2.85, 4.96], "O27": [3.79, 1.83, 3.54], "O28": [4.26, 0.06, 5.82], "O29": [0.79, 9.4, 8.11], "O30": [2.76, 4.32, 2.14], "O31": [4.85, 0.27, 10.2], "O32": [7.99, 2.65, 7.74], "O33": [5.07, 8.6, 1.82], "O34": [8.62, 4.3, 0.26], "O35": [10.56, 4.83, 5.13], "O36": [10.38, 7.06, 7.51], "O37": [-0.1, 9.56, 10.89], "O38": [4.64, -0.11, 1.82], "O39": [7.36, 7.9, 7.12], "O40": [9.51, 7.58, 5.26], "O41": [2.03, 5.76, 4.74], "O42": [10.84, 8.05, 3.03], "O43": [1.51, 5.67, 7.2], "O44": [3.31, 2.27, -0.01], "O45": [3.38, 6.04, 10.67], "O46": [-0.06, 10.22, 5.11], "O47": [5.37, 9.81, 4.08], "O48": [7.79, 2.05, 1.37], "O49": [1.08, 4.5, 9.56], "O50": [0.58, 5.94, 2.25], "O51": [5.66, 3.14, 6.14], "O52": [4.26, 6.37, 3.05], "O53": [8.23, 5.36, 8.29], "O54": [10.3, 0.76, 1.53], "O55": [6.51, 0.71, 7.27], "O56": [1.75, 1.97, 8.68], "O57": [1.31, 8.18, 5.63], "O58": [0.87, 3.44, 4.14], "O59": [4.16, 7.89, 5.22], "O60": [0.0, 1.75, 10.65], "O61": [-0.08, 3.71, 1.16], "O62": [7.08, 7.5, 3.71], "O63": [2.76, 10.75, 8.67], "O64": [1.24, 7.51, 9.92], "O65": [10.34, 6.47, 0.13], "O66": [8.16, 1.45, 9.95], "O67": [2.15, 7.98, 2.87], "O68": [8.76, 9.84, 3.85], "O69": [7.89, 5.47, 5.55], "O70": [9.85, 9.88, 6.76], "O71": [5.2, 9.53, 7.87], "O72": [10.32, 0.97, 8.2], "O73": [2.59, 10.44, 4.03], "O74": [3.85, 4.58, 8.75], "O75": [2.52, 3.27, 6.22], "Ta76": [1.1, 9.34, 3.69], "Ta77": [3.37, 2.61, 1.91], "Ta78": [4.61, 0.02, 3.74], "Ta79": [1.64, 9.44, 9.86], "Ta80": [-0.04, 2.52, 2.77], "Ta81": [3.16, 1.22, 9.7], "Ta82": [8.88, 4.51, 4.22], "Ta83": [5.29, 7.96, 3.55], "Ta84": [5.01, 10.03, 0.52], "Ta85": [5.13, 5.49, 10.12], "Ta86": [-0.27, 8.85, 6.7], "Ta87": [9.63, 10.88, 5.09], "Ta88": [9.72, 8.22, -0.1], "Ta89": [4.08, 3.7, 7.03], "Ta90": [6.92, 3.82, 1.33], "Ta91": [2.92, 6.97, 6.23], "Ta92": [0.11, 2.85, 9.08], "Ta93": [0.8, 4.33, 5.88], "Ta94": [10.36, 4.92, 1.32], "Ta95": [4.39, 11.24, 7.65], "Ta96": [8.16, 3.8, 9.28], "Ta97": [2.38, 6.06, 2.94], "Ta98": [8.63, 6.63, 6.84], "Ta99": [8.56, 0.57, 0.56], "Ta100": [8.53, 0.69, 8.09], "Ta101": [6.61, 8.67, 8.83], "Ta102": [0.32, 0.05, 0.55], "Ta103": [9.0, 7.9, 3.32], "Ta104": [2.12, 6.02, 9.21], "Ta105": [7.01, 1.89, 5.72], "Na106": [8.66, -0.03, 2.52]}}, "gap_in_hse06_ev": 4.85, "gap_in_r2scan_ev": 3.75, "levels": [{"charges": "+1/0", "above_valence_edge_in_hse06_ev": 4.3, "below_conduction_edge_in_hse06_ev": 0.55, "above_valence_edge_in_r2scan_ev": 3.48, "notes_on_hse06": ["Here a carrier lies mainly on the film's atoms beyond the defect's first neighbours at charge 0, in a trap that the film has anyway or that the defect made."]}], "states_in_hse06": [{"charge": "+1", "unpaired_electrons": 0, "lowest_of_the_charges_tried_at_fermi_levels": "below 4.30 eV", "formation_energy_in_r2scan_ev": -4.33, "correction_included_in_hse06_ev": 0.19, "bonds_of_the_added_Na": "O at 2.19, O at 2.22, O at 2.22, O at 2.25 Å", "unpaired_electrons_tried_in_either_method": [0], "starts": {"HSE06": 1, "r²SCAN": 7}, "largest_force_ev_per_angstrom": 0.029, "relaxed_positions_of_atoms_that_moved_over_0.15_angstrom": {"Ta78": [4.47, 0.03, 3.81], "Na106": [7.35, -0.45, 3.07]}}, {"charge": "0", "unpaired_electrons": 1, "carriers": "some trapped elsewhere in the film", "lowest_of_the_charges_tried_at_fermi_levels": "above 4.30 eV", "formation_energy_in_r2scan_ev": -0.85, "bonds_of_the_added_Na": "O at 2.20, O at 2.22, O at 2.23, O at 2.26 Å", "atoms_with_most_spin": [{"atom": "Ta103", "spin": 0.38, "from_the_added_atom_angstrom": 3.7, "bonds": "O at 1.89, O at 1.99, O at 2.01, O at 2.02, O at 2.04, O at 2.14 Å"}, {"atom": "Ta82", "spin": 0.22, "from_the_added_atom_angstrom": 5.4, "bonds": "O at 1.93, O at 1.93, O at 1.94, O at 2.02, O at 2.04, O at 2.05 Å"}], "unpaired_electrons_tried_in_either_method": [1], "starts": {"HSE06": 2, "r²SCAN": 15}, "largest_force_ev_per_angstrom": 0.031, "relaxed_positions_of_atoms_that_moved_over_0.15_angstrom": {"O21": [9.33, 5.89, 2.63], "O42": [10.87, 7.94, 3.2], "Ta103": [9.01, 7.72, 3.43], "Na106": [7.38, -0.46, 3.1]}}]}